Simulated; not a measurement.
{"formula": "Li2(SH)(SeH)", "space_group": "Pm", "property": "refractive index and optical absorption", "method": {"name": "r²SCAN by independent particles, moved to HSE06's gap, without excitons, local fields, phonons or spin–orbit coupling", "program": "dft", "known_error": "In our tests on 54 crystals with direct gaps over 1.2 eV, it missed the refractive index measured below the gap by 3% on average, while Abbe numbers were about a quarter too high, and absorption near the edge was often only half the measured."}, "notes": ["The remaining notes are on the crystal's structure and ground state.", "The gap in r²SCAN is typically 20 to 30% too narrow, by our tests."], "values": {"refractive_index_at_long_wavelengths": 1.8, "electronic_permittivity": 3.24, "refractive_index_at_589_nm": 1.84, "refractive_index_at_589_nm_by_polarisation": {"along b": 1.81, "along c": 1.83, "perpendicular to the bc plane": 1.88}, "birefringence_at_long_wavelengths": 0.073, "birefringence_at_589_nm": 0.074, "abbe_number": 29, "onset_of_direct_absorption_at_1_per_μm_eV": 4.53, "onset_above_band_gap_eV": 0.38, "onset_of_direct_absorption_at_10_per_μm_eV": 6.14, "direct_absorption_at_589_nm_per_μm": 0, "efficiency_of_an_ideal_solar_cell_0.5_μm_thick_by_direct_absorption_percent": 0.0}, "structure": {"cell": {"a": 3.978, "b": 6.238, "c": 4.124, "beta": 91.53}, "sites": [["Li", "2c", 0, 0.2576, 0], ["H", "1a", 0.3918, 0, 0.5275], ["H", "1b", 0.5144, 0.5, 0.3539], ["Se", "1a", 0.0237, 0, 0.5021], ["S", "1b", 0.5021, 0.5, 0.0278]], "relaxed_in": "r²SCAN", "starting_structure": "a calculated one from the Open Quantum Materials Database"}, "ground_state": {"method": "r²SCAN", "program": "dft", "energy_above_hull_meV_per_atom": 2, "magnetic_order": "none"}, "notes_on_the_results": {"notes": ["Every transition is moved up by 0.66 eV, which makes the least direct gap 4.15 eV, as in HSE06. That is also its band gap.", "The transition across r²SCAN's least direct gap, at Γ, is weak: its Kane energy 2|p|²/m is 0.81 eV, as a mean over polarisations. The first transition at that point whose mean Kane energy is 1 eV or more lies 1.70 eV higher.", "Direct absorption that is under 1 per μm, but can still matter in a thick piece, begins at the least direct gap of 4.15 eV.", "Some polarisation reaches 1 per μm at 4.19 eV, and at 5.09 eV all of them do, a spread of 0.90 eV. The first polarisation lies along b and the last at 28° from c, 90° apart.", "Up to 11 eV, the mean ε₂, smoothed by 0.1 eV, has peaks of 7.1 at 7.5 eV and 6.9 at 8.8 eV.", "The onsets share the error of HSE06's gap. In our tests on crystals other than halides to which it gave 4 to 6 eV, HSE06 missed 14 measured band gaps by 0.4 eV on average, nearly always too narrow, and 28 edges of absorption by as much, either way."]}, "run_times": {"this_property": ["HSE06 single point with band energies (6 atoms, 60 k-points, bands at 4 k-points): 11 s on 16 vCPUs (Intel Xeon).", "r²SCAN single point with independent-particle optics (6 atoms, 150 k-points, 75-point k-mesh for the optics, 37 bands, k·p interpolation between the k-points): 29 s on 4 vCPUs (Intel Xeon).", "r²SCAN single point with independent-particle optics (6 atoms, 150 k-points, 1 k-point for the optics, 11 empty bands): 11 s on 4 vCPUs (Intel Xeon).", "Together these used 5.6 vCPU-minutes."]}}